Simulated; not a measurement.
{"formula": "K2ZnCl4", "space_group": "Pnma", "property": "refractive index and optical absorption", "method": {"name": "r²SCAN+rVV10 by independent particles, moved to HSE06's gap, without excitons, local fields, phonons or spin–orbit coupling", "program": "dft", "known_error": "In our tests on 54 crystals with direct gaps over 1.2 eV, it missed the refractive index measured below the gap by 3% on average, while Abbe numbers were about a quarter too high, and absorption near the edge was often only half the measured."}, "notes": ["The onsets rest on HSE06's gap, which is too narrow in such halides, and leave out excitons, which lower a real edge and so take back part of that error. In our tests on five, that gap lay from 1.5 eV under the measured edge of absorption to 0.3 above it.", "The remaining notes are on the crystal's structure and ground state.", "A real form can lie above another if it is made at high pressure or temperature. DFT can also misrank two forms, as r²SCAN puts rutile above anatase, and hcp Co above bcc.", "The gap of a halide in r²SCAN+rVV10 is typically 25 to 35% too narrow, by our tests."], "values": {"refractive_index_at_long_wavelengths": 1.63, "electronic_permittivity": 2.65, "refractive_index_at_589_nm": 1.65, "refractive_index_at_589_nm_by_polarisation": {"along a": 1.66, "along b": 1.64, "along c": 1.64}, "birefringence_at_long_wavelengths": 0.023, "birefringence_at_589_nm": 0.024, "abbe_number": 48, "onset_of_direct_absorption_at_1_per_μm_eV": 6.04, "onset_above_band_gap_eV": 0.08, "onset_of_direct_absorption_at_10_per_μm_eV": 6.77, "direct_absorption_at_589_nm_per_μm": 0, "efficiency_of_an_ideal_solar_cell_0.5_μm_thick_by_direct_absorption_percent": 0.0}, "structure": {"cell": {"a": 8.831, "b": 7.013, "c": 12.403}, "sites": [["K", "4c", 0.0192, 0.25, 0.1785], ["K", "4c", 0.3845, 0.25, 0.9303], ["Zn", "4c", 0.2838, 0.25, 0.5747], ["Cl", "4c", 0.0362, 0.25, 0.9204], ["Cl", "4c", 0.1861, 0.25, 0.4052], ["Cl", "8d", 0.1775, 0.5062, 0.6538]], "relaxed_in": "r²SCAN+rVV10", "starting_structure": "a calculated one from the Materials Project"}, "ground_state": {"method": "r²SCAN+rVV10", "program": "dft", "energy_above_hull_meV_per_atom": 8, "magnetic_order": "none"}, "notes_on_the_results": {"notes": ["Every transition is moved up by 0.83 eV, which makes the least direct gap 5.96 eV, as in HSE06. That is also its band gap.", "The transition across r²SCAN+rVV10's least direct gap, at Γ, is allowed: its Kane energy 2|p|²/m is 2.04 eV, as a mean over polarisations (0.00 along a, 6.1 along b and 0.00 along c).", "Some polarisation reaches 1 per μm at 5.97 eV, and at 6.37 eV all of them do, a spread of 0.40 eV. By axis, it is first reached at 6.37 eV along a, 5.97 eV along b and 6.19 eV along c.", "Up to 13 eV, the mean ε₂, smoothed by 0.1 eV, has peaks of 1.8 at 7.9 eV and 4.4 at 9.4 eV.", "The remaining notes are on the crystal's structure and ground state.", "The crystal lies 8 meV per atom above another structure of this formula, in space group Pna2_1."]}, "run_times": {"this_property": ["HSE06 single point with band energies (28 atoms, 8 k-points, bands at 4 k-points): 37 s on 32 vCPUs (AMD EPYC).", "r²SCAN+rVV10 single point with independent-particle optics (28 atoms, 24 k-points, 12-point k-mesh for the optics, 253 bands, k·p interpolation between the k-points): 45 s on 16 vCPUs (AMD EPYC).", "r²SCAN+rVV10 single point with independent-particle optics (28 atoms, 24 k-points, 1 k-point for the optics, 76 empty bands): 25 s on 16 vCPUs (AMD EPYC).", "Together these used 38 vCPU-minutes."]}}